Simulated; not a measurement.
{"material": "amorphous SiO₂/largely crystalline HfO₂ with an oxide layer of 75% Ba and 25% Ca", "family": "dipole layers between amorphous silica and largely crystalline hafnia", "design": {"dopant": "Ca", "codopant": "Ba", "share": 75}, "added_cations_1e14_per_cm2": {"Ba": 5.44, "Ca": 1.81}, "method": "Learned potentials made this structure. NEP89 quenched the two films, and PET-MAD relaxed them, and then, with every mass set to 25 u, melted the middle of the stack at 5000 K, held it at 3200 K for 4.5 ps, cooled it to 1400 K in 9 ps and then to 100 K, and relaxed it. r²SCAN at 500 eV (PAW, Γ point, dipole correction) then relaxed it for up to 12 steps, towards 0.12 eV/Å. Atoms tagged 0 stayed where the potentials put them, and those tagged 2 moved as one body. The undoped stacks' and crystalline oxides' values were calculated beforehand in the DFT code, with the same PAW files. A threshold shift is the vacuum step of a blank, which is the same stack with a layer of HfO₂, less this stack's.", "check_against_measurements": "This method missed its check: for six elements, differences between mean shifts were 0.32 V off, where 0.25 was allowed and predicting no change gives 0.44. That supports a large change's direction, and not its size. The other quantities are unchecked. No measured shift was compared for Ba. No measured shift was compared for Ca.", "limits": "There is no silicon channel, gate metal or fixed charge, and the layer was put at the interface by hand. The potentials have no explicit long-range electrostatics. PET-MAD's energies favour large dipoles more than r²SCAN's do, so it probably exaggerates differences between layers. The slab's free faces can set its gap. The melt's height is fixed by an assumed volume for each oxide, which the added thickness mostly repeats.", "note": "This is one small glass. Its step scatters from glass to glass by 0.6 to 1.2 V, depending on the layer, so only the mean of many is a prediction. A state's shares are as the DFT code divides it among the atoms, and another division would give other shares.", "zero_of_the_shifts": "The blank only adds HfO₂ to HfO₂, which should shift nothing, yet its vacuum step lies 0.26 ± 0.05 V from that of the stack with no layer, for an unknown cause. So the zero of these shifts is unsure by about that much, and those from the blank were mostly more negative than the measured ones.", "threshold_shift_of_all_cells_V": {"mean": -1.33, "standard_error": 0.085, "cells": 128, "mean_from_the_stack_with_no_layer": -1.065}, "r2SCAN": {"vacuum_step_hafnia_less_silica_eV": 0.531, "slab_gap_eV": 3.384, "highest_filled_state_shares": {"Si": 0.0, "O": 0.93, "Hf": 0.04, "Ca": 0.0, "Ba": 0.04}, "lowest_empty_state_shares": {"Si": 0.28, "O": 0.67, "Hf": 0.0, "Ca": 0.04, "Ba": 0.01}, "threshold_shift_V": -2.397, "largest_force_left_eV_per_angstrom": 0.118, "dopants": {"Ba": {"effective_coordination_number": 6.14, "oxygen_bond_angstrom": 2.758, "share_of_its_oxygens_on_Si": 0.66, "share_of_its_oxygens_on_Hf": 0.66}, "Ca": {"effective_coordination_number": 4.02, "oxygen_bond_angstrom": 2.283, "share_of_its_oxygens_on_Si": 1.0, "share_of_its_oxygens_on_Hf": 0.12}}, "Si_O_Si_bridges": 36, "oxygens_on_one_Si": 23, "O_O_bonds": 0}, "structure_from_the_learned_potentials": {"cell_angstrom": [10.5, 10.5, 29.0], "elements": "Si O O O O Si O Si O O O O O O O O Si O O O O Si Si O Si Si Si Si O O O O O O O O O Si O O O Si Si O O O Si O Si Si Si Si O O Si O O O O O O O Si Si O O Si Si O Si O O O O O O O Hf O O O O O O Hf Hf Hf Hf Hf Hf Hf O O Hf Hf Hf Hf Hf Hf Hf Hf Hf Hf O O O O O Hf O O O Hf O O Hf O O O O O O O O O O O O O Hf O O Hf O O O O O Hf O O O O O O O O O Ca Ba Ba Ba O O O Ba Ba Ba Ca O", "tags": "0000011001100101111111111000100010000001101111100111010010010100111111102211121211121211122221211111122122122111212211122212221222112222111221121111111111111111", "positions_angstrom": [[9.438, 1.567, 7.158], [3.667, 6.087, 7.318], [10.252, 8.343, 5.538], [7.912, 2.169, 7.311], [0.241, 3.894, 8.44], [1.994, 6.958, 10.346], [5.693, 0.886, 13.639], [0.986, 3.529, 7.066], [6.335, 0.138, 7.073], [6.324, 4.284, 10.582], [7.31, 6.59, 10.593], [3.45, 8.221, 8.841], [4.907, 9.695, 5.181], [1.389, 1.908, 10.851], [9.073, 8.654, 8.037], [10.29, 1.895, 12.917], [1.268, 2.481, 12.49], [8.448, 0.07, 13.438], [9.752, 6.636, 15.069], [2.476, 7.934, 14.666], [2.535, 5.616, 9.828], [6.694, 5.505, 9.589], [5.468, 1.859, 12.374], [0.825, 7.734, 9.544], [9.254, 4.611, 8.949], [6.342, 1.71, 7.428], [2.511, 9.424, 8.251], [1.383, 8.343, 5.741], [0.435, 9.743, 13.139], [2.467, 2.821, 7.189], [5.47, 8.047, 7.121], [5.261, 2.635, 6.612], [4.758, 0.982, 11.23], [9.355, 0.16, 6.378], [1.267, 4.969, 6.392], [10.402, 2.577, 6.302], [9.43, 6.233, 8.778], [3.481, 10.419, 5.593], [10.253, 1.352, 8.552], [1.734, 10.32, 9.382], [5.37, 6.264, 9.084], [2.72, 5.62, 6.071], [8.199, 6.784, 14.704], [8.934, 3.756, 10.307], [5.92, 1.829, 8.944], [4.974, 8.375, 13.822], [0.871, 3.04, 16.6], [7.583, 8.795, 5.793], [6.082, 9.27, 6.258], [7.822, 7.754, 11.579], [3.942, 7.273, 14.509], [9.736, 7.73, 9.248], [2.229, 6.995, 5.308], [9.844, 0.299, 10.93], [9.071, 9.065, 6.449], [2.196, 9.582, 5.023], [1.807, 1.873, 17.315], [1.453, 8.596, 7.347], [3.56, 4.339, 5.405], [7.636, 4.811, 8.43], [3.37, 10.364, 7.233], [9.137, 8.194, 10.683], [4.518, 7.212, 8.13], [3.714, 2.834, 6.092], [4.702, 3.232, 12.675], [1.679, 4.029, 12.527], [9.859, 0.309, 12.658], [7.658, 3.692, 11.413], [0.455, 3.9, 18.001], [0.518, 0.852, 9.925], [6.842, 9.02, 11.769], [3.457, 1.497, 5.162], [0.372, 9.762, 21.951], [3.876, 1.988, 22.159], [6.552, 6.724, 17.735], [5.448, 0.516, 19.77], [5.567, 3.221, 20.23], [7.375, 0.516, 23.54], [5.697, 5.9, 20.147], [7.371, 9.762, 21.952], [4.746, 3.662, 15.496], [5.794, 8.509, 20.343], [1.972, 3.472, 20.255], [5.623, 6.923, 23.97], [5.623, 5.138, 16.586], [3.874, 0.514, 23.538], [7.478, 3.464, 19.434], [7.229, 10.349, 19.869], [3.97, 9.616, 19.791], [2.123, 8.353, 22.435], [9.124, 3.106, 22.455], [9.122, 4.48, 23.924], [2.125, 1.666, 23.975], [7.244, 7.054, 19.574], [5.624, 8.353, 22.435], [0.338, 8.66, 19.548], [1.245, 1.729, 19.241], [3.266, 3.854, 14.068], [6.656, 9.621, 13.946], [4.267, 4.673, 19.895], [5.938, 8.526, 16.897], [7.373, 5.772, 23.55], [3.873, 5.773, 23.549], [7.348, 9.092, 18.308], [9.123, 6.922, 23.97], [5.622, 9.727, 23.902], [3.722, 5.787, 13.88], [2.121, 4.48, 23.924], [5.624, 3.105, 22.456], [4.662, 7.007, 15.985], [8.266, 7.245, 13.05], [2.855, 0.759, 19.502], [0.373, 5.772, 23.548], [6.25, 10.245, 15.865], [3.871, 4.513, 21.97], [0.374, 0.516, 23.538], [10.476, 0.223, 19.243], [4.345, 9.22, 17.857], [0.328, 8.572, 17.643], [0.372, 4.514, 21.969], [5.623, 4.481, 23.924], [7.374, 4.515, 21.969], [2.245, 8.572, 20.289], [0.374, 1.991, 22.16], [9.126, 9.725, 23.903], [2.122, 6.922, 23.968], [4.06, 4.882, 17.967], [3.874, 7.236, 22.153], [0.372, 7.236, 22.152], [9.124, 8.352, 22.435], [8.907, 8.321, 20.292], [9.323, 3.132, 20.343], [2.125, 3.105, 22.455], [9.124, 1.665, 23.977], [7.373, 7.236, 22.152], [7.375, 1.99, 22.161], [10.05, 2.354, 16.027], [7.755, 1.528, 18.953], [0.051, 4.765, 19.808], [5.626, 1.665, 23.977], [2.124, 9.728, 23.904], [8.534, 5.414, 19.465], [7.052, 2.169, 11.767], [3.869, 9.761, 21.95], [2.195, 7.616, 11.74], [2.416, 1.862, 13.464], [8.115, 4.398, 12.714], [0.708, 6.533, 19.4], [0.59, 7.506, 13.429], [1.542, 6.506, 16.847], [7.989, 3.068, 14.742], [9.4, 10.33, 16.677], [7.513, 8.19, 15.287], [6.779, 3.817, 17.596], [7.185, 5.601, 15.177], [4.625, 1.586, 17.319], [3.746, 3.364, 10.057], [3.065, 9.944, 12.718], [6.765, 0.349, 10.314], [1.785, 3.935, 15.589]]}, "structure_after_r2SCAN": {"cell_angstrom": [10.5, 10.5, 29.0], "elements": "Si O O O O Si O Si O O O O O O O O Si O O O O Si Si O Si Si Si Si O O O O O O O O O Si O O O Si Si O O O Si O Si Si Si Si O O Si O O O O O O O Si Si O O Si Si O Si O O O O O O O Hf O O O O O O Hf Hf Hf Hf Hf Hf Hf O O Hf Hf Hf Hf Hf Hf Hf Hf Hf Hf O O O O O Hf O O O Hf O O Hf O O O O O O O O O O O O O Hf O O Hf O O O O O Hf O O O O O O O O O Ca Ba Ba Ba O O O Ba Ba Ba Ca O", "tags": "0000011001100101111111111000100010000001101111100111010010010100111111102211121211121211122221211111122122122111212211122212221222112222111221121111111111111111", "positions_angstrom": [[9.438, 1.567, 7.158], [3.667, 6.087, 7.318], [10.252, 8.343, 5.538], [7.912, 2.169, 7.311], [0.241, 3.894, 8.44], [2.066, 6.905, 10.293], [5.884, 0.876, 13.648], [0.986, 3.529, 7.066], [6.335, 0.138, 7.073], [6.396, 4.292, 10.573], [7.36, 6.623, 10.547], [3.45, 8.221, 8.841], [4.907, 9.695, 5.181], [1.465, 1.934, 10.782], [9.073, 8.654, 8.037], [10.481, 1.885, 12.906], [1.445, 2.478, 12.442], [8.643, 0.082, 13.452], [9.994, 6.564, 14.969], [2.748, 7.852, 14.631], [2.596, 5.571, 9.742], [6.736, 5.516, 9.579], [5.634, 1.764, 12.331], [0.881, 7.67, 9.502], [9.268, 4.614, 8.941], [6.342, 1.71, 7.428], [2.511, 9.424, 8.251], [1.383, 8.343, 5.741], [0.617, 9.724, 13.096], [2.467, 2.821, 7.189], [5.47, 8.047, 7.121], [5.261, 2.635, 6.612], [4.926, 0.831, 11.231], [9.355, 0.16, 6.378], [1.267, 4.969, 6.392], [10.402, 2.577, 6.302], [9.43, 6.233, 8.778], [3.481, 10.419, 5.593], [10.253, 1.352, 8.552], [1.739, 10.319, 9.358], [5.404, 6.269, 9.062], [2.72, 5.62, 6.071], [8.443, 6.696, 14.61], [8.986, 3.763, 10.291], [5.926, 1.811, 8.943], [5.217, 8.33, 13.799], [1.199, 2.898, 16.52], [7.583, 8.795, 5.793], [6.082, 9.27, 6.258], [7.951, 7.731, 11.557], [4.22, 7.196, 14.475], [9.791, 7.72, 9.221], [2.229, 6.995, 5.308], [9.928, 0.308, 10.941], [9.071, 9.065, 6.449], [2.196, 9.582, 5.023], [2.139, 1.722, 17.205], [1.453, 8.596, 7.347], [3.56, 4.339, 5.405], [7.658, 4.803, 8.41], [3.37, 10.364, 7.233], [9.229, 8.208, 10.645], [4.518, 7.212, 8.13], [3.714, 2.834, 6.092], [4.884, 3.156, 12.56], [1.89, 4.014, 12.452], [10.038, 0.302, 12.656], [7.72, 3.656, 11.392], [0.838, 3.794, 17.889], [0.56, 0.875, 9.915], [7.01, 9.017, 11.778], [3.457, 1.497, 5.162], [0.806, 9.578, 21.834], [4.31, 1.804, 22.042], [6.896, 6.58, 17.648], [5.87, 0.351, 19.678], [6.0, 3.056, 20.09], [7.809, 0.332, 23.423], [6.114, 5.729, 20.047], [7.805, 9.578, 21.836], [5.037, 3.582, 15.375], [6.215, 8.346, 20.22], [2.395, 3.317, 20.129], [6.057, 6.739, 23.854], [5.95, 5.017, 16.522], [4.308, 0.33, 23.421], [7.898, 3.294, 19.294], [7.647, 10.174, 19.768], [4.378, 9.461, 19.698], [2.557, 8.169, 22.318], [9.558, 2.922, 22.338], [9.556, 4.296, 23.807], [2.559, 1.482, 23.858], [7.66, 6.876, 19.47], [6.058, 8.169, 22.318], [0.753, 8.504, 19.447], [1.644, 1.568, 19.154], [3.541, 3.805, 14.012], [6.87, 9.606, 13.948], [4.68, 4.506, 19.808], [6.294, 8.388, 16.842], [7.807, 5.589, 23.433], [4.307, 5.589, 23.432], [7.75, 8.942, 18.186], [9.557, 6.738, 23.853], [6.056, 9.543, 23.785], [3.988, 5.735, 13.789], [2.555, 4.296, 23.807], [6.058, 2.921, 22.339], [4.961, 6.881, 15.923], [8.466, 7.138, 12.957], [3.26, 0.609, 19.392], [0.807, 5.588, 23.431], [6.55, 10.177, 15.853], [4.305, 4.329, 21.853], [0.808, 0.332, 23.421], [10.877, 0.069, 19.167], [4.702, 9.081, 17.765], [0.746, 8.445, 17.544], [0.806, 4.33, 21.852], [6.057, 4.297, 23.807], [7.808, 4.331, 21.852], [2.668, 8.396, 20.17], [0.808, 1.807, 22.043], [9.56, 9.541, 23.786], [2.556, 6.738, 23.852], [4.415, 4.719, 17.886], [4.308, 7.052, 22.036], [0.806, 7.052, 22.035], [9.558, 8.168, 22.318], [9.317, 8.157, 20.17], [9.745, 2.955, 20.216], [2.559, 2.921, 22.338], [9.558, 1.481, 23.86], [7.807, 7.052, 22.035], [7.809, 1.807, 22.044], [10.363, 2.236, 15.959], [8.161, 1.351, 18.805], [0.465, 4.601, 19.718], [6.06, 1.481, 23.86], [2.558, 9.544, 23.787], [8.924, 5.231, 19.331], [7.175, 2.1, 11.662], [4.303, 9.577, 21.833], [2.321, 7.578, 11.666], [2.622, 1.814, 13.336], [8.165, 4.321, 12.711], [1.081, 6.377, 19.306], [0.832, 7.48, 13.429], [1.874, 6.329, 16.789], [8.262, 2.938, 14.733], [9.769, 10.225, 16.643], [7.762, 8.107, 15.183], [7.135, 3.656, 17.46], [7.46, 5.508, 15.103], [5.02, 1.471, 17.29], [3.834, 3.324, 10.093], [3.255, 9.871, 12.75], [6.892, 0.286, 10.249], [2.09, 3.806, 15.499]]}, "run_times": ["melt and quench of 2 cells with the learned potential PET-MAD, 64 runs (160 atoms): 2,040 to 4,809 s each on 4 vCPUs (AMD EPYC, Intel Xeon).", "r²SCAN relaxation, 128 runs (160 atoms): 93 to 1,182 s each on 16 vCPUs (AMD EPYC, Intel Xeon).", "HSE06 single point, 4 runs (160 atoms): 399 to 710 s each on 16 vCPUs (AMD EPYC, Intel Xeon)."]}